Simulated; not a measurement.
{"material": "amorphous SiO₂/largely crystalline HfO₂ with an oxide layer of 75% Nb and 25% Y", "family": "dipole layers between amorphous silica and largely crystalline hafnia", "design": {"dopant": "Y", "codopant": "Nb", "share": 75}, "added_cations_1e14_per_cm2": {"Nb": 5.44, "Y": 1.81}, "method": "Learned potentials made this structure. NEP89 quenched the two films, and PET-MAD relaxed them, and then, with every mass set to 25 u, melted the middle of the stack at 5000 K, held it at 3200 K for 4.5 ps, cooled it to 1400 K in 9 ps and then to 100 K, and relaxed it. r²SCAN at 500 eV (PAW, Γ point, dipole correction) then relaxed it for up to 12 steps, towards 0.12 eV/Å. Atoms tagged 0 stayed where the potentials put them, and those tagged 2 moved as one body. The undoped stacks' and crystalline oxides' values were calculated beforehand in the DFT code, with the same PAW files. A threshold shift is the vacuum step of a blank, which is the same stack with a layer of HfO₂, less this stack's.", "check_against_measurements": "This method missed its check: for six elements, differences between mean shifts were 0.32 V off, where 0.25 was allowed and predicting no change gives 0.44. That supports a large change's direction, and not its size. The other quantities are unchecked. No measured shift was compared for Nb. Measured with Y alone, in other stacks: −0.14 V for 0.1 nm of its oxide, and −0.22 V for 0.7 nm (Zheng et al., IEEE Transactions on Electron Devices, 2022).", "limits": "There is no silicon channel, gate metal or fixed charge, and the layer was put at the interface by hand. The potentials have no explicit long-range electrostatics. PET-MAD's energies favour large dipoles more than r²SCAN's do, so it probably exaggerates differences between layers. The slab's free faces can set its gap. The melt's height is fixed by an assumed volume for each oxide, which the added thickness mostly repeats.", "note": "This is one small glass. Its step scatters from glass to glass by 0.6 to 1.2 V, depending on the layer, so only the mean of many is a prediction. A state's shares are as the DFT code divides it among the atoms, and another division would give other shares.", "zero_of_the_shifts": "The blank only adds HfO₂ to HfO₂, which should shift nothing, yet its vacuum step lies 0.26 ± 0.05 V from that of the stack with no layer, for an unknown cause. So the zero of these shifts is unsure by about that much, and those from the blank were mostly more negative than the measured ones. This layer's mean shift is negative from the blank and positive from the stack with no layer, so the calculation doesn't show which way it moves a threshold.", "threshold_shift_of_all_cells_V": {"mean": -0.268, "standard_error": 0.062, "cells": 126, "mean_from_the_stack_with_no_layer": 0.007}, "r2SCAN": {"vacuum_step_hafnia_less_silica_eV": -1.335, "slab_gap_eV": 3.381, "highest_filled_state_shares": {"Si": 0.0, "O": 0.95, "Hf": 0.05, "Nb": 0.0, "Y": 0.0}, "lowest_empty_state_shares": {"Si": 0.01, "O": 0.35, "Hf": 0.07, "Nb": 0.57, "Y": 0.0}, "threshold_shift_V": -0.069, "largest_force_left_eV_per_angstrom": 0.119, "dopants": {"Nb": {"effective_coordination_number": 4.63, "oxygen_bond_angstrom": 1.919, "share_of_its_oxygens_on_Si": 0.12, "share_of_its_oxygens_on_Hf": 0.6}, "Y": {"effective_coordination_number": 4.81, "oxygen_bond_angstrom": 2.24, "share_of_its_oxygens_on_Si": 0.11, "share_of_its_oxygens_on_Hf": 0.56}}, "Si_O_Si_bridges": 46, "oxygens_on_one_Si": 4, "O_O_bonds": 0}, "structure_from_the_learned_potentials": {"cell_angstrom": [10.5, 10.5, 29.0], "elements": "Si O Si O O Si Si O Si O O O O Si O Si O O O O Si O Si O O Si Si Si O O O O Si O O Si O O O Si O O O Si O Si O O O O O O O Si Si O O O O O O O Si Si Si O Si O O Si O O O Hf O O O Hf Hf O Hf O O O O O O O O O O Hf O O O Hf O O O Hf O O O O O Hf O O O Hf O Hf O Hf Hf O Hf O O O O O Hf Hf O Hf Hf O O O Hf O Hf Hf O O Hf O O O Hf O Hf Hf Nb O O O O Y O O O O Nb O Nb O O Nb O Nb Nb Y O O O O O O", "tags": "00001100011011111111101000011110101011010100110101001100111000000000110012211121221212212221111111212211222122122122121112221111221221122122211111111111111111111111111111", "positions_angstrom": [[4.75, 7.036, 8.356], [2.42, 5.132, 5.61], [0.911, 1.338, 5.875], [9.968, 1.146, 5.106], [8.356, 0.56, 11.679], [7.268, 5.594, 9.009], [4.015, 5.354, 5.988], [6.361, 6.863, 8.566], [9.177, 10.267, 5.539], [0.015, 8.194, 9.843], [5.782, 0.536, 11.715], [8.077, 5.046, 7.709], [1.743, 3.813, 12.249], [4.394, 0.523, 10.861], [6.197, 4.574, 9.719], [0.653, 8.464, 11.323], [2.802, 4.835, 10.153], [0.538, 7.222, 12.357], [4.603, 1.279, 9.39], [2.295, 8.705, 8.793], [1.576, 4.697, 9.105], [4.184, 5.686, 7.597], [3.26, 8.485, 10.065], [8.884, 2.545, 7.821], [4.571, 6.675, 5.2], [6.017, 2.934, 5.963], [1.333, 4.062, 6.204], [7.056, 1.226, 11.037], [2.27, 8.536, 11.3], [8.503, 7.116, 12.522], [4.426, 9.509, 10.291], [9.097, 10.41, 7.179], [0.287, 3.622, 11.533], [2.568, 8.235, 5.219], [3.252, 0.841, 11.932], [8.727, 3.839, 6.848], [0.152, 9.916, 11.851], [7.114, 1.03, 9.409], [7.56, 3.459, 5.758], [8.421, 5.691, 11.739], [10.188, 4.301, 6.21], [6.924, 2.778, 11.417], [1.618, 2.688, 5.369], [0.97, 7.788, 8.572], [1.135, 6.193, 8.68], [9.88, 0.696, 11.206], [4.386, 8.223, 7.296], [10.455, 2.068, 11.822], [6.209, 0.022, 7.215], [9.935, 0.726, 9.596], [0.701, 8.116, 7.037], [10.209, 9.089, 5.018], [0.413, 3.91, 9.933], [3.041, 4.686, 11.759], [6.171, 10.5, 5.585], [0.667, 1.459, 7.475], [8.384, 5.965, 10.134], [4.546, 4.051, 11.85], [4.057, 7.112, 9.796], [5.818, 1.536, 5.123], [7.659, 10.104, 5.009], [1.819, 3.884, 7.725], [4.148, 8.184, 5.673], [5.887, 1.155, 8.324], [1.2, 8.951, 5.733], [4.926, 4.071, 5.57], [9.696, 1.158, 8.065], [5.078, 9.391, 5.084], [9.62, 4.625, 12.07], [6.072, 4.138, 11.287], [1.77, 10.483, 5.745], [5.759, 2.565, 7.534], [4.92, 7.542, 16.778], [4.276, 2.528, 23.567], [0.276, 9.531, 21.978], [3.996, 5.078, 16.169], [6.618, 6.953, 14.908], [8.03, 7.754, 18.534], [6.942, 7.777, 22.464], [8.614, 7.69, 16.585], [4.279, 6.026, 23.566], [3.133, 0.778, 23.989], [6.194, 0.788, 20.268], [5.575, 7.776, 23.936], [3.354, 2.018, 19.213], [0.278, 6.03, 21.978], [5.527, 9.53, 21.98], [4.088, 10.227, 15.815], [0.324, 4.277, 23.933], [8.052, 2.527, 22.175], [8.055, 6.028, 22.173], [0.673, 5.837, 19.641], [6.847, 7.812, 20.293], [6.543, 0.942, 15.526], [4.009, 9.936, 18.51], [5.562, 9.474, 19.771], [10.399, 7.55, 14.748], [1.855, 4.399, 20.393], [8.383, 4.278, 23.986], [8.327, 4.371, 18.99], [5.524, 2.529, 21.98], [3.135, 7.778, 23.988], [9.147, 6.259, 19.448], [1.298, 7.721, 20.33], [0.273, 2.526, 21.976], [9.528, 2.526, 23.563], [3.132, 4.278, 23.991], [0.192, 5.946, 17.276], [5.574, 4.277, 23.936], [9.531, 9.527, 23.567], [5.116, 1.98, 17.477], [9.528, 6.026, 23.563], [0.326, 0.779, 23.935], [5.874, 5.743, 16.274], [1.691, 4.278, 22.462], [2.805, 9.529, 22.176], [3.377, 1.006, 17.288], [5.527, 6.027, 21.979], [8.798, 1.469, 16.823], [9.625, 8.969, 18.665], [0.098, 10.022, 15.757], [8.385, 0.78, 23.991], [4.278, 9.528, 23.565], [6.941, 0.778, 22.465], [7.119, 2.74, 18.579], [0.67, 9.509, 19.757], [0.185, 8.194, 16.662], [6.839, 4.4, 20.403], [2.802, 2.529, 22.178], [2.806, 6.027, 22.176], [5.316, 2.611, 19.6], [5.575, 0.779, 23.938], [1.691, 0.777, 22.461], [3.34, 8.052, 17.84], [4.348, 7.664, 19.608], [8.053, 9.528, 22.182], [1.693, 7.778, 22.462], [2.95, 5.984, 12.766], [8.384, 7.775, 23.99], [0.326, 7.779, 23.934], [6.941, 4.278, 22.462], [0.907, 1.23, 18.016], [5.447, 5.989, 19.903], [1.412, 2.615, 19.534], [9.945, 4.659, 15.783], [1.374, 0.752, 20.404], [6.755, 5.969, 18.174], [2.11, 1.426, 15.684], [6.719, 9.269, 18.108], [6.139, 9.307, 15.902], [1.58, 9.109, 17.974], [7.841, 9.214, 14.402], [4.518, 4.446, 19.281], [8.833, 5.399, 14.625], [1.708, 6.987, 13.878], [1.331, 5.2, 15.029], [6.952, 2.311, 16.612], [1.761, 3.697, 17.625], [6.942, 5.166, 12.182], [0.081, 1.291, 16.327], [2.115, 7.352, 16.133], [8.403, 7.528, 14.364], [2.259, 5.253, 16.78], [2.846, 0.224, 14.001], [10.326, 2.9, 15.23], [6.408, 3.856, 15.734], [8.628, 4.129, 17.027], [10.147, 3.816, 19.425], [2.416, 6.275, 18.446], [2.487, 8.6, 13.903]]}, "structure_after_r2SCAN": {"cell_angstrom": [10.5, 10.5, 29.0], "elements": "Si O Si O O Si Si O Si O O O O Si O Si O O O O Si O Si O O Si Si Si O O O O Si O O Si O O O Si O O O Si O Si O O O O O O O Si Si O O O O O O O Si Si Si O Si O O Si O O O Hf O O O Hf Hf O Hf O O O O O O O O O O Hf O O O Hf O O O Hf O O O O O Hf O O O Hf O Hf O Hf Hf O Hf O O O O O Hf Hf O Hf Hf O O O Hf O Hf Hf O O Hf O O O Hf O Hf Hf Nb O O O O Y O O O O Nb O Nb O O Nb O Nb Nb Y O O O O O O", "tags": "00001100011011111111101000011110101011010100110101001100111000000000110012211121221212212221111111212211222122122122121112221111221221122122211111111111111111111111111111", "positions_angstrom": [[4.75, 7.036, 8.356], [2.42, 5.132, 5.61], [0.911, 1.338, 5.875], [9.968, 1.146, 5.106], [8.318, 0.59, 11.687], [7.266, 5.594, 8.996], [4.015, 5.354, 5.988], [6.361, 6.863, 8.566], [9.177, 10.267, 5.539], [-0.006, 8.245, 9.799], [5.705, 0.617, 11.697], [8.077, 5.046, 7.709], [1.744, 3.852, 12.239], [4.344, 0.562, 10.798], [6.196, 4.584, 9.716], [0.626, 8.506, 11.274], [2.81, 4.848, 10.138], [0.516, 7.23, 12.26], [4.568, 1.274, 9.327], [2.303, 8.7, 8.768], [1.577, 4.698, 9.101], [4.184, 5.686, 7.597], [3.261, 8.506, 10.046], [8.884, 2.545, 7.821], [4.571, 6.675, 5.2], [6.017, 2.934, 5.963], [1.333, 4.062, 6.204], [7.017, 1.264, 11.05], [2.241, 8.599, 11.252], [8.49, 7.207, 12.392], [4.426, 9.527, 10.295], [9.097, 10.41, 7.179], [0.285, 3.649, 11.528], [2.568, 8.235, 5.219], [3.157, 0.919, 11.795], [8.727, 3.839, 6.848], [0.116, 9.942, 11.842], [7.087, 1.056, 9.428], [7.56, 3.459, 5.758], [8.428, 5.73, 11.702], [10.188, 4.301, 6.21], [6.926, 2.817, 11.436], [1.618, 2.688, 5.369], [0.97, 7.788, 8.572], [1.127, 6.197, 8.698], [9.841, 0.728, 11.208], [4.386, 8.223, 7.296], [10.428, 2.099, 11.827], [6.209, 0.022, 7.215], [9.91, 0.752, 9.604], [0.701, 8.116, 7.037], [10.209, 9.089, 5.018], [0.419, 3.911, 9.93], [3.042, 4.727, 11.742], [6.171, 10.5, 5.585], [0.667, 1.459, 7.475], [8.398, 5.957, 10.098], [4.548, 4.091, 11.851], [4.06, 7.13, 9.8], [5.818, 1.536, 5.123], [7.659, 10.104, 5.009], [1.819, 3.884, 7.725], [4.148, 8.184, 5.673], [5.887, 1.155, 8.324], [1.2, 8.951, 5.733], [4.926, 4.071, 5.57], [9.696, 1.158, 8.065], [5.078, 9.391, 5.084], [9.626, 4.668, 12.055], [6.075, 4.172, 11.287], [1.77, 10.483, 5.745], [5.759, 2.565, 7.534], [4.824, 7.721, 16.581], [4.17, 2.659, 23.371], [0.17, 9.663, 21.783], [3.904, 5.252, 15.984], [6.534, 7.15, 14.721], [7.936, 7.877, 18.339], [6.836, 7.909, 22.268], [8.547, 7.8, 16.41], [4.173, 6.158, 23.37], [3.027, 0.91, 23.793], [6.109, 0.919, 20.064], [5.469, 7.907, 23.741], [3.271, 2.148, 19.036], [0.172, 6.161, 21.783], [5.421, 9.662, 21.784], [4.015, 10.414, 15.622], [0.217, 4.409, 23.738], [7.946, 2.659, 21.98], [7.949, 6.159, 21.978], [0.569, 5.969, 19.468], [6.76, 7.946, 20.097], [6.485, 1.121, 15.351], [3.933, 10.07, 18.315], [5.481, 9.608, 19.563], [10.342, 7.668, 14.603], [1.753, 4.53, 20.202], [8.277, 4.409, 23.791], [8.247, 4.496, 18.799], [5.418, 2.66, 21.784], [3.028, 7.91, 23.792], [9.044, 6.378, 19.251], [1.204, 7.857, 20.138], [0.167, 2.658, 21.78], [9.422, 2.658, 23.367], [3.026, 4.41, 23.796], [0.116, 6.056, 17.122], [5.468, 4.408, 23.74], [9.425, 9.658, 23.371], [5.025, 2.142, 17.278], [9.421, 6.158, 23.368], [0.22, 0.91, 23.74], [5.773, 5.926, 16.061], [1.585, 4.409, 22.267], [2.698, 9.66, 21.981], [3.293, 1.155, 17.11], [5.421, 6.159, 21.783], [8.715, 1.605, 16.658], [9.543, 9.072, 18.485], [0.032, 10.15, 15.59], [8.279, 0.911, 23.795], [4.172, 9.659, 23.37], [6.835, 0.909, 22.269], [7.035, 2.863, 18.391], [0.574, 9.641, 19.573], [0.11, 8.327, 16.506], [6.748, 4.534, 20.207], [2.696, 2.66, 21.982], [2.699, 6.158, 21.981], [5.233, 2.743, 19.401], [5.468, 0.911, 23.742], [1.585, 0.908, 22.266], [3.251, 8.175, 17.677], [4.272, 7.792, 19.417], [7.947, 9.66, 21.987], [1.587, 7.909, 22.266], [2.952, 6.049, 12.715], [8.278, 7.906, 23.794], [0.219, 7.91, 23.739], [6.834, 4.409, 22.266], [0.8, 1.353, 17.851], [5.368, 6.112, 19.704], [1.321, 2.734, 19.364], [9.852, 4.8, 15.598], [1.296, 0.872, 20.216], [6.655, 6.115, 17.957], [2.015, 1.576, 15.525], [6.638, 9.396, 17.905], [6.048, 9.466, 15.691], [1.505, 9.25, 17.807], [7.812, 9.381, 14.239], [4.443, 4.582, 19.064], [8.695, 5.545, 14.49], [1.68, 7.076, 13.792], [1.248, 5.31, 14.89], [6.868, 2.497, 16.425], [1.669, 3.783, 17.444], [6.95, 5.218, 12.158], [-0.017, 1.426, 16.159], [2.026, 7.462, 15.994], [8.345, 7.687, 14.217], [2.176, 5.354, 16.639], [2.731, 0.347, 13.862], [10.216, 3.036, 15.048], [6.313, 4.04, 15.549], [8.545, 4.234, 16.847], [10.052, 3.931, 19.244], [2.331, 6.392, 18.286], [2.43, 8.701, 13.806]]}, "run_times": ["melt and quench of 2 cells with the learned potential PET-MAD, 64 runs (170 atoms): 3,307 to 7,091 s each on 4 vCPUs (AMD EPYC, Intel Xeon).", "r²SCAN relaxation, 127 runs (170 atoms): 112 to 1,051 s each on 16 vCPUs (AMD EPYC, Intel Xeon).", "HSE06 single point, 4 runs (170 atoms): 429 to 949 s each on 16 vCPUs (AMD EPYC, Intel Xeon)."]}